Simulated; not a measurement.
{"formula": "Fe3Al", "space_group": "P4/mmm", "property": "electric field gradients and quadrupole couplings", "method": {"name": "r²SCAN", "program": "dft", "known_error": "In our tests on 74 crystals, none a known magnet or with a U, 83 quadrupole couplings lay typically 10% from the measured ones, but small ones can be far off, and in four salts with nearly degenerate d orbitals Fe's Mössbauer splittings were mostly 1.6 to 3 times too large."}, "notes": ["The gradients are for atoms at rest. Vzz is the tensor's principal value of largest size. A coupling is the size of eQVzz/h, for the isotope's tabulated quadrupole moment Q (Stone, IAEA, INDC(NDS)-0833, 2021). A site's number counts its element's sites in the structure's order.", "The gradients are those of the magnetic state, whose order, uneven filling of the orbitals or slight distortion can give a site a gradient or an asymmetry that the structure's symmetry forbids. Where it makes a site's atoms differ, the largest is given. An NQR line leaves out the hyperfine field of that order, which would split it.", "The remaining notes are on the crystal's structure and ground state.", "r²SCAN puts the magnetic metals Cr, Fe and Co too low in energy beside many of their compounds, so one that has been made can seem unstable, most of all where that element is among its competing phases.", "r²SCAN can give a metal moments that are too large, or that the real one lacks, and can choose the wrong order."], "caution": "Some of these results are doubtful; see the notes after them.", "values": {"sites": {"Fe1": {"Vzz_1e21_V_per_m2": 3.12, "asymmetry": 0.0}, "Fe2": {"Vzz_1e21_V_per_m2": -0.29, "asymmetry": 0.0}, "Al": {"Vzz_1e21_V_per_m2": -0.88, "asymmetry": 0.0, "Vzz_axis": "along c (towards a neighbouring Fe)", "isotope": "27Al", "quadrupole_coupling_size_MHz": 3.12, "highest_NQR_line_MHz": 0.937}}}, "structure": {"cell": {"a": 3.02, "c": 5.355}, "sites": [["Fe", "1a", 0, 0, 0], ["Fe", "2h", 0.5, 0.5, 0.2387], ["Al", "1b", 0, 0, 0.5]], "relaxed_in": "r²SCAN", "starting_structure": "a calculated one from the Alexandria database"}, "ground_state": {"method": "r²SCAN", "program": "dft", "energy_above_hull_meV_per_atom": 49, "magnetic_order": "ferromagnetic"}, "notes_on_the_results": {"notes": ["By Löwdin's projections, Al's p orbital along the axis of Vzz holds 0.99 electrons, and the two across it 0.87 each on average. These counts move charge from anions to cations, so they compare only between sites with like neighbours, and to about 0.03 electron. In our tests an imbalance of under 0.2 electron followed the gradient poorly.", "At Fe1 and Fe2, a coarser mesh of k-points may change the gradient by up to a quarter, or by 0.04 × 10²¹ V/m² where it is small.", "The remaining notes are on the crystal's structure and ground state.", "The crystal lies 49 meV per atom above another structure of this formula, one from our own calculations in space group R-3m."]}, "run_times": {"this_property": ["r²SCAN single point with electric field gradients, 2 runs (4 atoms, spin-polarised): 32 s (7,942 k-points) and 71 s (20,280 k-points) on 16 vCPUs (Intel Xeon).", "r²SCAN single point (4 atoms, 4,356 k-points, spin-polarised): 64 s on 4 vCPUs (Intel Xeon).", "Together these used 32 vCPU-minutes."]}}